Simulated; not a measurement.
{"film": "amorphous In–Ga–Zn oxide (In:Ga:Zn = 2:3:1)", "defect": "one added H", "method": "Plane-wave PAW DFT in VASP 6.6.1, with the potentials In_d, Ga_d_GW, Zn, O and H, at 450 eV, in a periodic amorphous cell of about 72 metal atoms, made self-consistent at the one k-point (¼, ¼, ¼). Each run begins with a rough one in PBEsol, which in a charged cell gives a BRMIX warning, as it starts from neutral atoms. Every run is a single point at a structure that r²SCAN relaxed in our DFT code, in a cell that a learned potential had quenched. A defect's structure is a minimum from a search about one site. It needn't be the lowest there, nor its charge the stable one. The cell has one defect for about 100 O, and a uniform background cancels any charge. Its O are matched to the perfect film's by the least movement, which also names any vacant site, and a distance from the defect is from the nearest of that site and its H. r²SCAN and LAK are meta-GGAs, and HSE06 is a screened hybrid. A quadrupole coupling, as NMR sees it, is C_Q = eQV_zz/h, where V_zz is the largest principal value in size of the electric field gradient at the nucleus, with the atoms at rest and no spin. η is that tensor's asymmetry, from 0 to 1, and near 1 the sign of C_Q means little. Q is 2.85783 for ²H, −25.58 for ¹⁷O, 772 for ¹¹⁵In, 107 for ⁷¹Ga and 122 for ⁶⁷Zn, in mb (Pyykkö, Mol. Phys. 116, 1328, 2018), the last good to 8%. The cores are frozen, so their polarisation is left out. The atoms described are any H, any hydroxyl's O, the nearest metal to any H on metal and, where electrons are trapped, the nearby metal or pair of metals whose spheres gain most s electrons in r²SCAN. Beside an H, those must also match the metals that hold the electrons in our DFT code. If that leaves no O or no metal, the most changed one is added, which is that within 4 Å whose 1s level the defect moves most, up or down. In, Ga and Zn count as bonded to O within 2.65, 2.35 and 2.5 Å, and to H within 2.45, 2.2 and 2.25, and H to O within 1.3.", "film's_making": "The film is modelled by 8 cubic, periodic and stoichiometric cells of 174 atoms, with no surface and no hydrogen of their own. A learned potential cooled each from a melt, at 10 K/ps from 1,900 to 700 K, at no pressure. r²SCAN relaxed the cells to zero pressure, though a cube keeps a shear stress of about 1 GPa, and aged them: it put a vacancy (neutral, and +2) or a proton at each O, or a hydride beside each metal atom, relaxed, undid that and relaxed again, and kept any form that was over 0.04 eV lower with no O–O or metal–metal bond. A wider search can still find lower ones. A sputtered or ALD film isn't made so, and its structure may differ.", "known_errors": "Against PySCF's r²SCAN with all electrons in 11 small molecules, the gradients at In, Ga and Zn were on average 10 to 12% too small with the usual potentials, and 2 to 4% with semicore ones, which free the next s and p shells. With either they were about 4% too small at O, and 3% too large at H. In four cells of amorphous InGaZnO₄, semicore potentials raised In's by 10%, Ga's by 9% and Zn's by 4%. No value here is corrected for that. In five defects' cells with the usual potentials, a cutoff of 600 eV or four k-points moved an element's in r²SCAN by under 1% on average. No larger cell was tried, and no second code has repeated a film.", "lab_check": "Against seven measured couplings of Zn, Ga and O in crystalline oxides and hydroxides, r²SCAN's median miss was 20%, which misses our bar of 15%, LAK's 20% and HSE06's 18%. r²SCAN's were 20 to 26% too small at three Ga, 43% at the one Zn, and up to 17% too large at three O. With semicore potentials, which we tried afterwards, its median miss was 18%. We found none at In or H, or in a film.", "series": "Quadrupole couplings: added H atoms in amorphous In–Ga–Zn oxide (In:Ga:Zn = 2:3:1)", "cell": {"name": "cell 6, site 147", "atoms_with_no_defect": "In24 Ga36 Zn12 O102", "side_Å": 13.13, "film's_density_g/cm³": 5.81}, "charge": "−1", "hydrogen_is": "a hydroxyl", "atoms_within_4_Å_of_the_defect_or_described_below,_by_their_numbers_in_this_cell,_xyz_in_Å": "H 174: 0.00 0.00 0.00; O 125: 0.17 0.45 -0.85; O 154: -0.66 -0.36 1.67; Ga 28: 1.13 -0.76 -2.02; O 78: -0.54 -1.83 -1.69; Zn 68: 1.43 2.03 -0.59; In 14: -1.36 1.60 1.83; O 169: -0.33 2.76 0.32; O 147: 2.33 -1.51 0.50; Ga 39: -1.43 2.31 -1.24; Ga 56: -2.07 -1.71 1.46; O 173: 2.59 1.51 0.90; O 149: -2.75 1.51 0.00; O 156: 2.70 0.41 -1.60; Ga 42: -1.62 -0.67 -2.67; Ga 29: 3.32 0.00 0.22; O 160: 0.14 -0.07 -3.58; O 148: -2.11 1.18 -2.68; O 163: 0.18 2.83 -2.25; Ga 32: -0.33 -0.84 3.51; Ga 36: -0.63 -3.53 -0.96; O 126: -1.66 -3.35 0.58; O 104: 2.04 -2.30 -2.44; In 22: -4.10 -0.51 0.25", "about_this_form": ["Its H is bonded as at charge +1, and metals nearby trap the two further electrons. Except in Ga-rich films with no In, such forms nearly always lie over their site's form at +1 in HSE06, even with the Fermi level at the conduction edge.", "The film doesn't go back once this defect is undone, so its changes include a lasting rearrangement."], "nuclei": [{"nucleus": "²H of atom 174", "is": "a hydroxyl's H", "neighbours_(and_how_many_O_each_metal_has)": "nearest O at 0.981 and 1.83 Å; its O has Ga at 1.94 Å (5 O), Zn at 2.04 Å (6 O)", "C_Q_MHz": {"r²SCAN": 0.24, "LAK": 0.239, "HSE06": 0.242}, "η": {"r²SCAN": 0.06, "LAK": 0.06, "HSE06": 0.05}}, {"nucleus": "¹⁷O of atom 125", "is": "a hydroxyl's O", "neighbours_(and_how_many_O_each_metal_has)": "Ga at 1.94 Å (5 O), Zn at 2.04 Å (6 O); H at 0.981 Å", "from_the_defect_Å": 0.98, "in_the_perfect_film": "Ga at 1.86 Å (5 O), Ga at 1.90 Å (4 O), In at 2.12 Å (6 O)", "moved_from_there_Å": 2.78, "in_the_perfect_film_in_r²SCAN": {"C_Q_MHz": 3.2, "η": 0.48}, "C_Q_MHz": {"r²SCAN": -5.48, "LAK": -5.72, "HSE06": -5.51}, "η": {"r²SCAN": 0.59, "LAK": 0.55, "HSE06": 0.61}}, {"nucleus": "¹¹⁵In of atom 22", "is": "a metal with a share of the trapped electrons", "neighbours": "O at 2.18, 2.20, 2.28, 2.45 and 2.45 Å; nearest metal Ga at 2.65 Å", "from_the_defect_Å": 4.14, "in_the_perfect_film": "O at 2.01, 2.15, 2.16, 2.19, 2.35 and 2.37 Å; nearest metal In at 3.01 Å", "moved_from_there_Å": 0.39, "s_electrons_gained_in_r²SCAN": 0.11, "in_the_perfect_film_in_r²SCAN": {"C_Q_MHz": -310, "η": 0.58}, "C_Q_MHz": {"r²SCAN": -353, "LAK": -362, "HSE06": -375}, "η": {"r²SCAN": 0.39, "LAK": 0.37, "HSE06": 0.38}}, {"nucleus": "⁷¹Ga of atom 56", "is": "a metal with a share of the trapped electrons", "neighbours": "O at 1.88, 1.91 and 1.96 Å; nearest metal In at 2.65 Å", "from_the_defect_Å": 3.05, "in_the_perfect_film": "O at 1.80, 1.84, 1.84 and 1.90 Å; nearest metal Ga at 2.71 Å", "moved_from_there_Å": 0.57, "s_electrons_gained_in_r²SCAN": 0.09, "in_the_perfect_film_in_r²SCAN": {"C_Q_MHz": 27.7, "η": 0.4}, "C_Q_MHz": {"r²SCAN": -28.3, "LAK": -29.6, "HSE06": -29.2}, "η": {"r²SCAN": 0.93, "LAK": 0.88, "HSE06": 0.92}}], "other_atoms_within_4_Å": {"columns": "the atom (and its neighbours), its distance from the defect in Å, C_Q in MHz in the perfect film in r²SCAN, the same here in r²SCAN, LAK and HSE06, and η here in r²SCAN", "rows": ["O 154 (InGa2, was In2Ga) 1.83 5.09 3.22 3.04 3.32 0.28", "Ga 28 (5 O, was 4 O) 2.44 29.0 26.1 26.1 26.7 0.92", "O 78 (Ga3) 2.55 5.22 5.54 5.22 5.75 0.96", "Zn 68 (6 O, was 5 O) 2.55 14.5 15.0 15.4 15.1 0.78", "In 14 (6 O) 2.79 159 -125 -124 -132 0.92", "O 169 (InGaZn2) 2.80 2.20 2.56 2.43 2.67 0.44", "O 147 (InGa2) 2.82 4.29 3.61 3.36 3.73 0.70", "Ga 39 (5 O) 2.99 -5.9 14.1 14.3 14.4 0.24", "O 173 (Ga2Zn) 3.13 5.46 4.96 4.58 5.19 0.61", "O 149 (In3Ga) 3.14 2.51 1.47 1.42 1.48 0.52", "O 156 (InGa2Zn, was InGaZn) 3.16 4.23 3.28 3.08 3.43 0.03", "Ga 42 (5 O) 3.20 12.6 18.3 18.5 19.0 0.76", "Ga 29 (4 O) 3.33 34.7 22.8 23.0 23.4 0.59", "O 160 (In2Ga2) 3.59 2.97 3.62 3.45 3.76 0.49", "O 148 (InGa2) 3.61 3.76 4.46 4.11 4.62 0.22", "O 163 (In2GaZn) 3.62 -2.85 3.48 3.17 3.67 0.82", "Ga 32 (5 O) 3.63 -36.7 -24.9 -25.2 -25.8 0.90", "Ga 36 (4 O) 3.71 17.4 13.7 13.5 13.9 0.53", "O 126 (Ga3) 3.78 6.30 5.48 5.15 5.67 0.30", "O 104 (In2Ga) 3.92 4.90 5.98 5.57 6.23 0.10"]}, "run_times": ["r²SCAN ground state, with core levels and field gradients, in VASP, 2 runs (174 to 175 atoms): 623 to 696 s each on 16 vCPUs (Intel Xeon).", "LAK ground state, with core levels and field gradients, in VASP (175 atoms): 854 s on 16 vCPUs (AMD EPYC).", "HSE06 ground state, with core levels and field gradients, in VASP (175 atoms): 4,177 s on 16 vCPUs (AMD EPYC)."]}